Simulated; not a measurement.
{"series": "Ions by the loss of F from CF₄₋ₙIₙ, in the gas", "what_changes": "the number of F ligands that I replaces, n", "about": "These values are gathered from the members' own records, and the series may have further members that aren't given here. A pair of members is compared in the methods that have both. The methods disagree on it if two put it in opposite orders, each by more than any stated margin, and it's otherwise too close to tell if one is within that margin. Signs are counted likewise. A percentage is null where the mean size is within the margin. Agreement between methods doesn't show that they're right.", "quantities": [{"quantity": "the threshold at 0 K of dissociative attachment, with the electron on what is lost, in eV", "methods_and_checks": ["A threshold is the least energy that an electron has to bring for the parts at rest, with no barrier or resonance calculated, and a negative one means that the step gives out energy. Single points in PySCF, in a triple-zeta basis with diffuse functions (quadruple zeta for CCSD(T)), on ωB97X-D3(BJ) structures, with a shared spin–orbit shift and, unless the value is vertical, zero-point energy. A member may never have been made. Each ion has the lowest form that any start reached. Other isomers weren't searched for, and may lie lower. Thresholds of attachment aren't checked against measurements."], "members": [{"member": "e⁻ + CF4 → CF3 + F⁻", "ωB97M-V": 2.26, "PBE0-D3(BJ)": 2.18, "r²SCAN-D4": 2.11, "B2GP-PLYP-D3(BJ)": 2.07, "CCSD(T)": 2.22}, {"member": "e⁻ + CF3I → CF2I + F⁻", "ωB97M-V": 1.84, "PBE0-D3(BJ)": 1.76, "r²SCAN-D4": 1.69, "B2GP-PLYP-D3(BJ)": 1.66, "CCSD(T)": 1.78}, {"member": "e⁻ + CF2I2 → CFI2 + F⁻", "ωB97M-V": 1.45, "PBE0-D3(BJ)": 1.36, "r²SCAN-D4": 1.31, "B2GP-PLYP-D3(BJ)": 1.26, "CCSD(T)": 1.34}, {"member": "e⁻ + CFI3 → CI3 + F⁻", "ωB97M-V": 0.94, "PBE0-D3(BJ)": 0.86, "r²SCAN-D4": 0.82, "B2GP-PLYP-D3(BJ)": 0.77, "CCSD(T)": 0.81}], "agreement": {"margin": 0.05, "all methods": {"on_each_member's_sign": {"agree": 4, "disagree": 0}, "on_each_pair's_order": {"agree": 6, "disagree": 0}}, "PBE0-D3(BJ) against ωB97M-V": {"on_each_member's_sign": {"agree": 4, "disagree": 0}, "on_each_pair's_order": {"agree": 6, "disagree": 0}, "mean_difference": -0.0825, "mean_absolute_difference_as_percent_of_the_mean_size": 5.1, "mean_absolute_difference_in_changes_between_members_as_percent_of_their_mean_size": 0.7}, "r²SCAN-D4 against ωB97M-V": {"on_each_member's_sign": {"agree": 4, "disagree": 0}, "on_each_pair's_order": {"agree": 6, "disagree": 0}, "mean_difference": -0.14, "mean_absolute_difference_as_percent_of_the_mean_size": 8.6, "mean_absolute_difference_in_changes_between_members_as_percent_of_their_mean_size": 2.3}, "B2GP-PLYP-D3(BJ) against ωB97M-V": {"on_each_member's_sign": {"agree": 4, "disagree": 0}, "on_each_pair's_order": {"agree": 6, "disagree": 0}, "mean_difference": -0.182, "mean_absolute_difference_as_percent_of_the_mean_size": 11.2, "mean_absolute_difference_in_changes_between_members_as_percent_of_their_mean_size": 1.6}, "CCSD(T) against ωB97M-V": {"on_each_member's_sign": {"agree": 4, "disagree": 0}, "on_each_pair's_order": {"agree": 6, "disagree": 0}, "mean_difference": -0.085, "mean_absolute_difference_as_percent_of_the_mean_size": 5.2, "mean_absolute_difference_in_changes_between_members_as_percent_of_their_mean_size": 7.4}}}, {"quantity": "the threshold at 0 K of dissociative ionisation, in eV", "methods_and_checks": ["A threshold is the least energy that an electron has to bring for the parts at rest, with no barrier or resonance calculated, and a negative one means that the step gives out energy. Single points in PySCF, in a triple-zeta basis with diffuse functions (quadruple zeta for CCSD(T)), on ωB97X-D3(BJ) structures, with a shared spin–orbit shift and, unless the value is vertical, zero-point energy. A member may never have been made. Each ion has the lowest form that any start reached. Other isomers weren't searched for, and may lie lower. The check that follows covers only the members that are marked as within it. On 16 measured thresholds of dissociative ionisation (of halomethanes, three hydrides and three carbonyls), ωB97M-V is off by a mean of 0.25 eV (2.1%), which passes the limit of 3% that was set beforehand, as do its trends."], "members": [{"member": "e⁻ + CF4 → CF3⁺ + F + 2 e⁻", "note": "It's within the check.", "ωB97M-V": 14.51, "PBE0-D3(BJ)": 14.48, "r²SCAN-D4": 14.51, "B2GP-PLYP-D3(BJ)": 14.5, "CCSD(T)": 14.6}, {"member": "e⁻ + CF3I → CF2I⁺ + F + 2 e⁻", "note": "It's within the check.", "ωB97M-V": 13.19, "PBE0-D3(BJ)": 13.13, "r²SCAN-D4": 13.15, "B2GP-PLYP-D3(BJ)": 13.09, "CCSD(T)": 13.19}, {"member": "e⁻ + CF2I2 → CFI2⁺ + F + 2 e⁻", "note": "It's within the check.", "ωB97M-V": 12.43, "PBE0-D3(BJ)": 12.28, "r²SCAN-D4": 12.28, "B2GP-PLYP-D3(BJ)": 12.21, "CCSD(T)": 12.33}, {"member": "e⁻ + CFI3 → CI3⁺ + F + 2 e⁻", "note": "It's within the check.", "ωB97M-V": 11.81, "PBE0-D3(BJ)": 11.56, "r²SCAN-D4": 11.55, "B2GP-PLYP-D3(BJ)": 11.47, "CCSD(T)": 11.62}], "agreement": {"margin": 0.05, "all methods": {"on_each_member's_sign": {"agree": 4, "disagree": 0}, "on_each_pair's_order": {"agree": 6, "disagree": 0}}, "PBE0-D3(BJ) against ωB97M-V": {"on_each_member's_sign": {"agree": 4, "disagree": 0}, "on_each_pair's_order": {"agree": 6, "disagree": 0}, "mean_difference": -0.122, "mean_absolute_difference_as_percent_of_the_mean_size": 0.9, "mean_absolute_difference_in_changes_between_members_as_percent_of_their_mean_size": 8.5}, "r²SCAN-D4 against ωB97M-V": {"on_each_member's_sign": {"agree": 4, "disagree": 0}, "on_each_pair's_order": {"agree": 6, "disagree": 0}, "mean_difference": -0.112, "mean_absolute_difference_as_percent_of_the_mean_size": 0.9, "mean_absolute_difference_in_changes_between_members_as_percent_of_their_mean_size": 10.0}, "B2GP-PLYP-D3(BJ) against ωB97M-V": {"on_each_member's_sign": {"agree": 4, "disagree": 0}, "on_each_pair's_order": {"agree": 6, "disagree": 0}, "mean_difference": -0.167, "mean_absolute_difference_as_percent_of_the_mean_size": 1.3, "mean_absolute_difference_in_changes_between_members_as_percent_of_their_mean_size": 12.5}, "CCSD(T) against ωB97M-V": {"on_each_member's_sign": {"agree": 4, "disagree": 0}, "on_each_pair's_order": {"agree": 6, "disagree": 0}, "mean_difference": -0.05, "mean_absolute_difference_as_percent_of_the_mean_size": 0.7, "mean_absolute_difference_in_changes_between_members_as_percent_of_their_mean_size": 10.6}}}, {"quantity": "the threshold at 0 K of dissociative attachment, with the electron on what remains, in eV", "methods_and_checks": ["A threshold is the least energy that an electron has to bring for the parts at rest, with no barrier or resonance calculated, and a negative one means that the step gives out energy. Single points in PySCF, in a triple-zeta basis with diffuse functions (quadruple zeta for CCSD(T)), on ωB97X-D3(BJ) structures, with a shared spin–orbit shift and, unless the value is vertical, zero-point energy. A member may never have been made. Each ion has the lowest form that any start reached. Other isomers weren't searched for, and may lie lower. Thresholds of attachment aren't checked against measurements."], "members": [{"member": "e⁻ + CF4 → CF3⁻ + F", "ωB97M-V": 3.76, "PBE0-D3(BJ)": 3.9, "r²SCAN-D4": 3.89, "B2GP-PLYP-D3(BJ)": 3.77, "CCSD(T)": 3.8}, {"member": "e⁻ + CF3I → CF2I⁻ + F", "ωB97M-V": 2.62, "PBE0-D3(BJ)": 2.72, "r²SCAN-D4": 2.67, "B2GP-PLYP-D3(BJ)": 2.64, "CCSD(T)": 2.63}, {"member": "e⁻ + CF2I2 → CFI2⁻ + F", "ωB97M-V": 2.31, "PBE0-D3(BJ)": 2.22, "r²SCAN-D4": 2.12, "B2GP-PLYP-D3(BJ)": 2.2, "CCSD(T)": 2.17}, {"member": "e⁻ + CFI3 → CI3⁻ + F", "ωB97M-V": 1.9, "PBE0-D3(BJ)": 1.76, "r²SCAN-D4": 1.71, "B2GP-PLYP-D3(BJ)": 1.74, "CCSD(T)": 1.69}], "agreement": {"margin": 0.05, "all methods": {"on_each_member's_sign": {"agree": 4, "disagree": 0}, "on_each_pair's_order": {"agree": 6, "disagree": 0}}, "PBE0-D3(BJ) against ωB97M-V": {"on_each_member's_sign": {"agree": 4, "disagree": 0}, "on_each_pair's_order": {"agree": 6, "disagree": 0}, "mean_difference": 0.0025, "mean_absolute_difference_as_percent_of_the_mean_size": 4.4, "mean_absolute_difference_in_changes_between_members_as_percent_of_their_mean_size": 17.5}, "r²SCAN-D4 against ωB97M-V": {"on_each_member's_sign": {"agree": 4, "disagree": 0}, "on_each_pair's_order": {"agree": 6, "disagree": 0}, "mean_difference": -0.05, "mean_absolute_difference_as_percent_of_the_mean_size": 5.3, "mean_absolute_difference_in_changes_between_members_as_percent_of_their_mean_size": 20.4}, "B2GP-PLYP-D3(BJ) against ωB97M-V": {"on_each_member's_sign": {"agree": 4, "disagree": 0}, "on_each_pair's_order": {"agree": 6, "disagree": 0}, "mean_difference": -0.06, "mean_absolute_difference_as_percent_of_the_mean_size": 2.8, "mean_absolute_difference_in_changes_between_members_as_percent_of_their_mean_size": 11.2}, "CCSD(T) against ωB97M-V": {"on_each_member's_sign": {"agree": 4, "disagree": 0}, "on_each_pair's_order": {"agree": 6, "disagree": 0}, "mean_difference": -0.075, "mean_absolute_difference_as_percent_of_the_mean_size": 3.8, "mean_absolute_difference_in_changes_between_members_as_percent_of_their_mean_size": 15.3}}}]}